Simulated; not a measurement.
{"formula": "ZrMo2O8", "space_group": "Pmn2_1", "property": "surface energy and band edges", "of": {"face": "(1 1 0)", "termination": "O, with O at 0.17 Å, O at 0.51 Å and Mo at 1.33 Å beneath it as cut"}, "method": {"name": "r²SCAN on a slab, with HSE06 for the band edges that are marked so", "program": "dft", "known_error": "In our tests on ten faces, ionisation energies were on average 0.4 eV off in HSE06 and 0.8 in r²SCAN, and up to 1.1 and 1.7 too low (MgO), and seven faces' affinities 0.3 and 0.4 eV off on average, and up to 0.9 and 1.2; the surface energy is untested."}, "notes": ["The band edges are the crystal's own, and leave out the face's states in the gap.", "The cut isn't flat, but goes round some atoms.", "The cut breaks 4.6 Zr–O (2.08 to 2.09 Å) bonds per nm², for the two new faces together.", "The slab is bare and stoichiometric. A learned potential (PET-OMat) chose its cut and starting positions, from which r²SCAN relaxed it, with its middle held. A reconstruction may have been missed.", "The remaining notes are on the crystal's structure and ground state.", "A real form can lie above another if it is made at high pressure or temperature. DFT can also misrank two forms, as r²SCAN puts rutile above anatase, and hcp Co above bcc.", "In a wide-gap oxide of Ti, V, Nb, Ta, Mo or W, the gap in r²SCAN is typically 0 to 15% below the measured edge of absorption, by our tests."], "caution": "The crystal's structure or ground state is in some doubt; see the notes after the results.", "structure": {"cell": {"a": 5.908, "b": 7.34, "c": 9.195}, "sites": [["Zr", "2a", 0, 0.2389, 0], ["Mo", "2a", 0, 0.0781, 0.4012], ["Mo", "2a", 0, 0.5459, 0.6759], ["O", "2a", 0, 0.127, 0.2119], ["O", "2a", 0, 0.2757, 0.4992], ["O", "2a", 0, 0.3495, 0.7952], ["O", "2a", 0, 0.724, 0.7926], ["O", "4b", 0.2433, 0.9454, 0.447], ["O", "4b", 0.2455, 0.4197, 0.0725]], "relaxed_in": "r²SCAN", "starting_structure": "a calculated one from the Materials Project", "slab": {"atoms": 110, "thickness_A": 23.0, "surface_cell": {"a": 9.2, "b": 9.42, "gamma": 90.0}}}, "values": {"surface_energy_J_per_m2": 0.56, "ionisation_energy_eV": 9.32, "electron_affinity_eV": 5.7, "ionisation_energy_hse06_eV": 10.13, "electron_affinity_hse06_eV": 5.5, "gap_at_face_eV": 2.6, "filled_surface_states_above_valence_top_eV": 1.02, "tensile_surface_stress_averaged_over_directions_N_per_m": 0.5, "outer_atoms_move_out_from_slab_middle_A": {"O": 0.06}}, "ground_state": {"method": "r²SCAN", "program": "dft", "energy_above_hull_meV_per_atom": 8, "magnetic_order": "none"}, "notes_on_the_results": {"notes": ["The remaining notes are on the crystal's structure and ground state.", "The crystal lies 8 meV per atom above another structure of this formula, a measured one (COD 1540280) in space group C2/c."]}, "run_times": {"this_property": ["The learned potential PET-OMat, first guess at the structure, which DFT may not use (22 atoms): 11 s on 4 vCPUs (Intel Xeon).", "The learned potential PET-OMat, screening and relaxations of candidate slabs, 5 runs (at most 128 atoms): from 2.6 min (1 face) to 8.1 min (13 faces) on 16 vCPUs, summing to 20 min.", "r²SCAN single point, 14 runs: from 34 s (66 atoms, 4 k-points, cell with vacuum) to 8.8 min (66 atoms, 80 k-points, cell with vacuum) on 16 vCPUs (AMD EPYC), summing to 38 min.", "r²SCAN single point, 6 runs: from 22 s (22 atoms, 36 k-points) to 97 s (44 atoms, 6 k-points, cell with vacuum) on 4 vCPUs (AMD EPYC), summing to 3.9 min.", "r²SCAN relaxation in a fixed cell, 6 runs (cell with vacuum): from 4.8 min (66 atoms, 4 k-points, 8 steps) to 29 min (132 atoms, 4 k-points, 10 steps) on 16 vCPUs (AMD EPYC), summing to 86 min.", "r²SCAN single point with band energies, 3 runs (cell with vacuum): from 4.3 min (66 atoms, 12 k-points, bands at 18 k-points) to 21 min (132 atoms, 6 k-points, bands at 12 k-points) on 16 vCPUs (AMD EPYC), summing to 36 min.", "r²SCAN single point with band energies, 2 runs (22 atoms, bands at 1 k-point): 22 s (18 k-points) and 23 s (24 k-points) on 4 vCPUs (AMD EPYC).", "HSE06 single point with band energies (22 atoms, 18 k-points, bands at 4 k-points): 70 s on 16 vCPUs (AMD EPYC).", "HSE06 single point (44 atoms, 6 k-points, cell with vacuum): 13 min on 16 vCPUs (AMD EPYC).", "HSE06 single point, 2 runs (cell with vacuum): 23 min (66 atoms, 4 k-points) and 49 min (88 atoms, 2 k-points) on 32 vCPUs (AMD EPYC).", "Together these used 90 vCPU-hours.", "These runs were for 5 cuts of its faces together."]}}